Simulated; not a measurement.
{"formula": "Mg17CoAl11", "space_group": "Cm", "property": "Bader charges", "method": {"name": "r²SCAN, with Bader's analysis of the density", "program": "our DFT code", "known_error": "In our tests on over 100 crystals, our DFT code's and VASP's mean charges of an element differed by 0.01 e in the median, and by about 0.3 e at most, in perchlorates, where our DFT code's match a calculation with all the electrons."}, "notes": ["Sites are numbered by element in the order of the structure's list, and are given only where an element's atoms differ by 0.05 e or more.", "A Bader charge is not an oxidation state: in a salt it's usually smaller, and in an alloy it also counts how the atoms share the space.", "Our own script averages the atoms' charges, and gives any maximum of the density on a bond between two like atoms of a non-metal or metalloid to those atoms.", "Electrons between the atoms, as in an electride, count as an atom's unless the density has a maximum there.", "The remaining notes are on the crystal's structure and ground state.", "r²SCAN puts the magnetic metals Cr, Fe and Co too low in energy beside many of their compounds, so one that has been made can seem unstable, most of all where that element is among its competing phases.", "r²SCAN can give a metal moments that are too large, or that the real one lacks, and can choose the wrong order."], "values": {"mean_charges_e": {"Mg": 1.39, "Co": -3.75, "Al": -1.81}, "charges_of_unlike_sites_e": {"Mg1": 1.46, "Mg2": 1.54, "Mg3": 1.35, "Mg4": 1.38, "Mg5": 1.37, "Mg6": 1.36, "Mg7": 1.38, "Mg8": 1.36, "Mg9": 1.43, "Mg10": 1.4, "Mg11": 1.36, "Al1": -1.47, "Al2": -1.46, "Al3": -2.08, "Al4": -1.94, "Al5": -1.85, "Al6": -1.9}, "mean_basin_volumes_Å3": {"Mg": 8.0, "Co": 40.4, "Al": 34.7}}, "structure": {"cell": {"a": 10.368, "b": 14.768, "c": 8.876, "beta": 124.94}, "sites": [["Mg", "2a", 0, 0, 0], ["Mg", "2a", 0.0013, 0, 0.365], ["Mg", "2a", 0.3225, 0, 0.0709], ["Mg", "2a", 0.3567, 0, 0.7048], ["Mg", "2a", 0.6203, 0, 0.6399], ["Mg", "4b", 0.0201, 0.3023, 0.6747], ["Mg", "4b", 0.0478, 0.3588, 0.3598], ["Mg", "4b", 0.2034, 0.2006, 0.0441], ["Mg", "4b", 0.3338, 0.3331, 0.369], ["Mg", "4b", 0.3439, 0.3454, 0.7464], ["Mg", "4b", 0.4437, 0.1575, 0.959], ["Co", "2a", 0.8368, 0, 0.5479], ["Al", "2a", 0.6523, 0, 0.2129], ["Al", "4b", 0.0856, 0.0894, 0.7195], ["Al", "4b", 0.1887, 0.1828, 0.5483], ["Al", "4b", 0.2261, 0.409, 0.9939], ["Al", "4b", 0.2774, 0.0897, 0.3556], ["Al", "4b", 0.4985, 0.3183, 0.1717]], "relaxed_in": "r²SCAN", "starting_structure": "a calculated one from the Open Quantum Materials Database"}, "ground_state": {"method": "r²SCAN", "program": "our DFT code", "energy_above_hull_meV_per_atom": 46, "magnetic_order": "antiferromagnetic"}, "run_times": {"this_property": ["Our DFT code, r²SCAN single point with Bader charges (58 atoms, 96 k-points, spin-polarised): 11 min on 16 vCPUs (Intel Xeon)."]}}